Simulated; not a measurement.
{"formula": "AuSnIrSe3", "space_group": "Cmcm", "property": "lattice thermal conductivity", "of": {"temperature_K": 300}, "method": {"name": "harmonic phonons by finite displacements in r²SCAN", "program": "Our DFT code for the forces and phonopy 4.13 for the interpolation, with our own scripts for the force constants and sums", "known_error": "In our tests of r²SCAN, 11 of 136 crystals with a measured structure had an imaginary mode, and in 7 crystals whose lowest mode was at 20i to 73i cm⁻¹, VASP's lay within 9 cm⁻¹ of it."}, "notes": ["The electrons are smeared by 0.15 eV, which weakens any anomaly that comes from the Fermi surface.", "In a metal an imaginary mode can depend on the functional: in our test on a compound without moments, one of about 70i cm⁻¹ in r²SCAN was a real 75 in PBEsol.", "The k-points can move a metal's low modes far: in our tests a denser mesh raised one by half in one metal, and made a large imaginary one real in another.", "Wavevectors q are in the reciprocal axes of the conventional cell. After ≡ comes the shortest equivalent one.", "The values leave out spin–orbit coupling."], "values": {"conductivity_W_per_m_K": null}, "structure": {"cell": {"a": 3.79, "b": 15.283, "c": 9.627}, "sites": [["Au", "4c", 0, 0.3065, 0.25], ["Sn", "4c", 0, 0.6759, 0.25], ["Ir", "4a", 0, 0, 0], ["Se", "4c", 0, 0.0457, 0.25], ["Se", "8f", 0, 0.3935, 0.0241]], "relaxed_in": "r²SCAN", "starting_structure": "a calculated one from the Open Quantum Materials Database"}, "ground_state": {"method": "r²SCAN", "program": "our DFT code", "energy_above_hull_meV_per_atom": 116, "magnetic_order": "none"}, "notes_on_the_results": {"notes": ["No conductivity was calculated, since the Boltzmann equation needs every phonon to be real.", "There are imaginary modes at 1 of the 6 wavevectors that were calculated. The lowest calculated mode is 14i cm⁻¹ at q = (1, 0, 1/2) ≡ (0, 1, 1/2). It has 32% of its kinetic energy on Au, 27% on Se, 26% on Sn and 15% on Ir. Sn moves furthest. So the crystal, as calculated, would probably distort at 0 K, unless zero-point motion prevents it. Heat can make such a structure stable, which harmonic phonons can't show."]}, "run_times": {"this_property": ["Our DFT code, r²SCAN single point, 72 runs: from 37 s (12 atoms, 256 k-points) to 5.8 min (24 atoms, 256 k-points) on 16 vCPUs (Intel Xeon), summing to 2.6 h.", "phonopy, phonon spectrum and thermal properties from given force constants (12 atoms): 2 s on 4 vCPUs (AMD EPYC).", "phonopy, phonon density of states from given force constants (12 atoms): 2 s on 4 vCPUs (AMD EPYC).", "Together these used 42 vCPU-hours."]}}